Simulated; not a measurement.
{"material": "amorphous SiO₂/largely crystalline HfO₂ with an oxide layer of 50% B and 50% Ca", "family": "dipole layers between amorphous silica and largely crystalline hafnia", "design": {"dopant": "Ca", "codopant": "B", "share": 50}, "added_cations_1e14_per_cm2": {"B": 3.63, "Ca": 3.63}, "method": "Learned potentials made this structure. NEP89 quenched the two films, and PET-MAD relaxed them, and then, with every mass set to 25 u, melted the middle of the stack at 5000 K, held it at 3200 K for 4.5 ps, cooled it to 1400 K in 9 ps and then to 100 K, and relaxed it. r²SCAN at 500 eV (PAW, Γ point, dipole correction) then relaxed it for up to 12 steps, towards 0.12 eV/Å. Atoms tagged 0 stayed where the potentials put them, and those tagged 2 moved as one body. The undoped stacks' and crystalline oxides' values were calculated beforehand in the DFT code, with the same PAW files. A threshold shift is the vacuum step of a blank, which is the same stack with a layer of HfO₂, less this stack's.", "check_against_measurements": "This method missed its check: for six elements, differences between mean shifts were 0.32 V off, where 0.25 was allowed and predicting no change gives 0.44. That supports a large change's direction, and not its size. The other quantities are unchecked. No measured shift was compared for B. No measured shift was compared for Ca.", "limits": "There is no silicon channel, gate metal or fixed charge, and the layer was put at the interface by hand. The potentials have no explicit long-range electrostatics. PET-MAD's energies favour large dipoles more than r²SCAN's do, so it probably exaggerates differences between layers. The slab's free faces can set its gap. The melt's height is fixed by an assumed volume for each oxide, which the added thickness mostly repeats.", "note": "This is one small glass. Its step scatters from glass to glass by 0.6 to 1.2 V, depending on the layer, so only the mean of many is a prediction. A state's shares are as the DFT code divides it among the atoms, and another division would give other shares.", "zero_of_the_shifts": "The blank only adds HfO₂ to HfO₂, which should shift nothing, yet its vacuum step lies 0.26 ± 0.05 V from that of the stack with no layer, for an unknown cause. So the zero of these shifts is unsure by about that much, and those from the blank were mostly more negative than the measured ones.", "threshold_shift_of_all_cells_V": {"mean": -0.657, "standard_error": 0.076, "cells": 128, "mean_from_the_stack_with_no_layer": -0.392}, "r2SCAN": {"vacuum_step_hafnia_less_silica_eV": -0.602, "slab_gap_eV": 4.284, "highest_filled_state_shares": {"Si": 0.0, "O": 0.95, "Hf": 0.04, "Ca": 0.01, "B": 0.0}, "lowest_empty_state_shares": {"Si": 0.0, "O": 0.38, "Hf": 0.59, "Ca": 0.02, "B": 0.0}, "threshold_shift_V": -1.182, "largest_force_left_eV_per_angstrom": 0.08, "dopants": {"B": {"effective_coordination_number": 2.96, "oxygen_bond_angstrom": 1.374, "share_of_its_oxygens_on_Si": 0.09, "share_of_its_oxygens_on_Hf": 0.64}, "Ca": {"effective_coordination_number": 4.74, "oxygen_bond_angstrom": 2.326, "share_of_its_oxygens_on_Si": 0.11, "share_of_its_oxygens_on_Hf": 0.74}}, "Si_O_Si_bridges": 47, "oxygens_on_one_Si": 2, "O_O_bonds": 0}, "structure_from_the_learned_potentials": {"cell_angstrom": [10.5, 10.5, 29.0], "elements": "Si Si Si O O Si O Si O O O O O Si O Si O Si O O O Si O O Si O O O O O Si Si Si O Si Si O Si O O O O Si O Si O O O O O Si Si O O O Si Si O O O Si O O Si O O O O O O O O O O Hf O Hf Hf Hf O O Hf O O O O O O Hf Hf O Hf Hf O O Hf Hf O O Hf Hf Hf O O O Hf O Hf O Hf Hf O O O O O Hf O O Hf O O O O O O O O O O Hf O O O O O Hf O O Hf O O O Hf O Ca O O B B O O O B Ca Ca B Ca O O O O", "tags": "011111111000010101011101111100100011001111100111110000000001000010010111211122221121122112212122121221212111221211121122111121211211222121222221111111111111111111", "positions_angstrom": [[6.223, 4.49, 6.729], [6.242, 4.356, 9.809], [8.47, 2.513, 10.621], [4.265, 3.048, 12.522], [8.942, 7.383, 13.36], [1.384, 5.635, 10.84], [0.995, 4.993, 9.422], [10.447, 7.263, 12.664], [0.112, 5.866, 11.836], [4.187, 0.811, 6.078], [7.568, 8.087, 6.18], [6.368, 3.982, 8.257], [7.666, 4.291, 5.981], [4.872, 7.321, 12.528], [9.73, 7.758, 7.661], [4.681, 1.523, 12.186], [4.166, 2.169, 8.272], [7.457, 0.576, 12.322], [9.373, 4.705, 7.915], [8.631, 1.661, 12.007], [3.79, 0.464, 12.97], [2.846, 9.677, 12.848], [4.89, 8.663, 6.533], [1.086, 7.44, 13.751], [7.687, 8.189, 12.69], [6.914, 5.787, 10.069], [7.686, 7.952, 11.095], [6.976, 10.493, 10.892], [3.679, 10.112, 8.372], [10.27, 10.38, 7.389], [7.51, 0.184, 9.377], [9.988, 9.17, 8.403], [6.169, 7.696, 6.989], [6.127, 0.39, 8.554], [6.528, 7.339, 10.128], [3.998, 4.478, 11.804], [9.416, 6.224, 5.632], [9.2, 7.764, 6.126], [9.726, 3.448, 10.318], [2.425, 4.664, 11.584], [3.709, 8.292, 13.12], [0.031, 8.427, 11.492], [1.363, 8.568, 10.539], [8.571, 9.499, 9.08], [10.389, 3.931, 8.928], [5.141, 7.632, 10.943], [8.381, 1.544, 9.325], [7.062, 3.304, 10.734], [2.053, 7.092, 10.521], [7.866, 9.748, 13.144], [9.216, 4.729, 6.285], [3.746, 9.859, 6.752], [6.428, 7.874, 8.612], [5.076, 3.48, 6.123], [2.205, 9.547, 6.211], [0.645, 10.102, 6.056], [0.906, 2.618, 6.386], [0.977, 9.071, 9.023], [0.717, 1.18, 5.584], [4.724, 4.414, 10.35], [3.995, 2.358, 6.652], [5.842, 6.102, 6.691], [2.51, 2.918, 6.26], [4.596, 0.791, 9.035], [4.553, 1.144, 10.61], [0.59, 2.769, 8.006], [10.373, 3.712, 5.709], [2.338, 9.605, 11.301], [10.183, 8.895, 5.36], [6.292, 7.617, 13.32], [6.156, 1.353, 12.92], [4.561, 5.739, 12.666], [9.916, 4.558, 21.817], [8.158, 1.232, 15.364], [5.044, 4.798, 18.057], [0.982, 7.865, 18.62], [1.167, 0.423, 22.11], [6.416, 8.331, 23.207], [2.912, 3.085, 23.21], [6.416, 9.805, 21.818], [3.346, 3.425, 18.383], [9.994, 1.434, 19.351], [6.415, 1.833, 21.625], [8.561, 7.552, 18.017], [3.225, 8.839, 18.743], [4.664, 1.788, 23.582], [1.165, 1.793, 23.582], [4.592, 0.946, 19.964], [6.37, 1.724, 19.473], [9.915, 3.087, 23.21], [2.917, 9.808, 21.824], [9.725, 7.713, 19.648], [6.412, 3.084, 23.209], [0.937, 2.864, 19.681], [1.165, 7.041, 23.583], [9.918, 8.336, 23.211], [1.279, 9.8, 18.085], [2.916, 1.835, 21.624], [2.649, 5.39, 14.95], [4.665, 0.421, 22.109], [4.663, 5.67, 22.103], [7.85, 9.638, 18.224], [6.418, 7.082, 21.62], [6.496, 6.018, 17.628], [8.161, 1.788, 23.581], [2.126, 7.188, 15.468], [8.385, 5.916, 19.997], [2.71, 1.96, 19.518], [8.166, 7.038, 23.576], [1.164, 5.674, 22.107], [6.748, 7.007, 19.387], [1.161, 4.235, 23.636], [0.337, 6.548, 16.231], [1.12, 5.885, 20.037], [3.136, 5.92, 17.601], [4.664, 4.229, 23.631], [2.778, 4.06, 16.378], [3.766, 8.28, 16.062], [9.921, 1.837, 21.626], [2.916, 8.334, 23.209], [1.39, 0.348, 19.948], [8.397, 9.483, 16.199], [4.339, 0.59, 15.854], [8.899, 2.728, 18.394], [8.164, 4.231, 23.632], [7.911, 8.587, 20.078], [9.918, 9.808, 21.823], [8.06, 0.668, 19.928], [9.225, 4.834, 15.866], [6.414, 4.555, 21.817], [2.725, 6.903, 19.314], [0.317, 1.023, 17.543], [4.667, 7.036, 23.576], [2.914, 7.085, 21.623], [9.926, 7.087, 21.624], [4.844, 3.864, 16.28], [8.164, 5.67, 22.105], [4.733, 6.112, 19.815], [2.912, 4.557, 21.821], [8.165, 0.42, 22.11], [4.667, 9.478, 23.634], [8.164, 9.48, 23.635], [1.168, 9.483, 23.64], [4.497, 9.529, 17.35], [1.671, 9.995, 13.889], [6.093, 1.98, 15.712], [10.105, 0.076, 14.831], [6.056, 8.605, 18.229], [8.835, 0.064, 15.464], [0.793, 9.917, 14.945], [0.765, 4.282, 16.9], [1.168, 9.225, 16.07], [2.482, 2.15, 15.793], [3.228, 1.188, 16.359], [9.827, 2.546, 16.233], [8.336, 6.929, 15.959], [10.448, 5.235, 16.267], [10.066, 4.513, 19.054], [6.379, 0.621, 17.749], [6.134, 3.569, 19.103], [2.961, 0.668, 17.675], [9.844, 9.709, 18.893]]}, "structure_after_r2SCAN": {"cell_angstrom": [10.5, 10.5, 29.0], "elements": "Si Si Si O O Si O Si O O O O O Si O Si O Si O O O Si O O Si O O O O O Si Si Si O Si Si O Si O O O O Si O Si O O O O O Si Si O O O Si Si O O O Si O O Si O O O O O O O O O O Hf O Hf Hf Hf O O Hf O O O O O O Hf Hf O Hf Hf O O Hf Hf O O Hf Hf Hf O O O Hf O Hf O Hf Hf O O O O O Hf O O Hf O O O O O O O O O O Hf O O O O O Hf O O Hf O O O Hf O Ca O O B B O O O B Ca Ca B Ca O O O O", "tags": "011111111000010101011101111100100011001111100111110000000001000010010111211122221121122112212122121221212111221211121122111121211211222121222221111111111111111111", "positions_angstrom": [[6.223, 4.49, 6.729], [6.268, 4.356, 9.81], [8.468, 2.494, 10.623], [4.325, 3.055, 12.498], [9.012, 7.285, 13.31], [1.425, 5.609, 10.781], [1.038, 4.961, 9.367], [10.514, 7.169, 12.619], [0.112, 5.814, 11.719], [4.187, 0.811, 6.078], [7.568, 8.087, 6.18], [6.368, 3.982, 8.257], [7.666, 4.291, 5.981], [4.942, 7.3, 12.513], [9.73, 7.758, 7.661], [4.668, 1.512, 12.18], [4.166, 2.169, 8.272], [7.457, 0.515, 12.314], [9.373, 4.705, 7.915], [8.613, 1.623, 12.001], [3.683, 0.534, 12.95], [2.882, 9.649, 12.811], [4.89, 8.663, 6.533], [1.206, 7.224, 13.659], [7.766, 8.105, 12.655], [7.001, 5.762, 10.026], [7.76, 7.911, 11.057], [6.969, 10.462, 10.877], [3.679, 10.112, 8.372], [10.27, 10.38, 7.389], [7.506, 0.178, 9.373], [9.988, 9.17, 8.403], [6.169, 7.696, 6.989], [6.127, 0.39, 8.554], [6.59, 7.306, 10.108], [4.021, 4.486, 11.804], [9.416, 6.224, 5.632], [9.2, 7.764, 6.126], [9.722, 3.435, 10.311], [2.453, 4.64, 11.542], [3.853, 8.352, 13.06], [0.097, 8.388, 11.503], [1.401, 8.543, 10.521], [8.571, 9.499, 9.08], [10.389, 3.931, 8.928], [5.208, 7.572, 10.925], [8.379, 1.536, 9.322], [7.06, 3.283, 10.731], [2.086, 7.065, 10.457], [7.89, 9.666, 13.081], [9.216, 4.729, 6.285], [3.746, 9.859, 6.752], [6.428, 7.874, 8.612], [5.076, 3.48, 6.123], [2.205, 9.547, 6.211], [0.645, 10.102, 6.056], [0.906, 2.618, 6.386], [0.977, 9.071, 9.023], [0.717, 1.18, 5.584], [4.758, 4.466, 10.353], [3.995, 2.358, 6.652], [5.842, 6.102, 6.691], [2.51, 2.918, 6.26], [4.596, 0.791, 9.035], [4.559, 1.138, 10.604], [0.59, 2.769, 8.006], [10.373, 3.712, 5.709], [2.403, 9.568, 11.251], [10.183, 8.895, 5.36], [6.385, 7.507, 13.292], [6.13, 1.247, 12.923], [4.556, 5.74, 12.69], [9.86, 4.064, 21.609], [8.086, 0.805, 15.234], [4.956, 4.341, 17.837], [0.937, 7.347, 18.319], [1.111, -0.071, 21.902], [6.36, 7.838, 22.999], [2.856, 2.591, 23.001], [6.36, 9.311, 21.61], [3.249, 2.983, 18.171], [9.931, 0.952, 19.171], [6.359, 1.339, 21.416], [8.486, 7.069, 17.82], [3.165, 8.374, 18.601], [4.608, 1.294, 23.374], [1.11, 1.299, 23.374], [4.544, 0.473, 19.744], [6.327, 1.252, 19.276], [9.859, 2.593, 23.002], [2.861, 9.314, 21.616], [9.695, 7.188, 19.425], [6.356, 2.59, 23.001], [0.879, 2.383, 19.472], [1.11, 6.547, 23.375], [9.863, 7.842, 23.003], [1.215, 9.32, 17.92], [2.86, 1.342, 21.416], [2.526, 4.976, 14.766], [4.609, -0.072, 21.901], [4.607, 5.176, 21.895], [7.806, 9.149, 18.06], [6.363, 6.588, 21.412], [6.414, 5.556, 17.401], [8.105, 1.295, 23.373], [2.065, 6.742, 15.446], [8.331, 5.405, 19.781], [2.662, 1.497, 19.318], [8.11, 6.545, 23.368], [1.109, 5.181, 21.899], [6.699, 6.516, 19.196], [1.106, 3.742, 23.428], [0.172, 6.087, 15.96], [1.034, 5.447, 19.825], [3.014, 5.479, 17.375], [4.608, 3.736, 23.422], [2.673, 3.609, 16.165], [3.754, 7.82, 15.955], [9.866, 1.344, 21.418], [2.86, 7.84, 23.001], [1.338, -0.113, 19.752], [8.316, 9.04, 16.032], [4.276, 0.144, 15.72], [8.819, 2.249, 18.24], [8.108, 3.737, 23.424], [7.882, 8.066, 19.899], [9.862, 9.314, 21.615], [8.003, 0.158, 19.722], [9.074, 4.346, 15.664], [6.359, 4.061, 21.609], [2.664, 6.445, 19.12], [0.203, 0.519, 17.361], [4.611, 6.543, 23.368], [2.858, 6.591, 21.414], [9.87, 6.593, 21.415], [4.733, 3.441, 16.053], [8.108, 5.176, 21.897], [4.657, 5.614, 19.598], [2.856, 4.064, 21.613], [8.109, -0.074, 21.902], [4.612, 8.984, 23.426], [8.108, 8.986, 23.427], [1.112, 8.99, 23.431], [4.454, 9.096, 17.229], [1.664, 9.818, 13.823], [6.029, 1.559, 15.608], [10.045, -0.342, 14.716], [6.006, 8.134, 18.081], [8.762, -0.371, 15.321], [0.768, 9.564, 14.828], [0.648, 3.844, 16.67], [1.149, 8.81, 15.907], [2.389, 1.684, 15.633], [3.148, 0.732, 16.198], [9.765, 2.078, 16.06], [8.129, 6.412, 15.791], [10.299, 4.776, 16.037], [10.024, 4.024, 18.858], [6.318, 0.134, 17.574], [6.052, 3.07, 18.809], [2.871, 0.212, 17.51], [9.812, 9.189, 18.745]]}, "run_times": ["melt and quench of 2 cells with the learned potential PET-MAD, 64 runs (162 atoms): 2,116 to 6,489 s each on 4 vCPUs (AMD EPYC, Intel Xeon).", "r²SCAN relaxation, 128 runs (162 atoms): 113 to 1,052 s each on 16 vCPUs (AMD EPYC, Intel Xeon).", "HSE06 single point, 4 runs (162 atoms): 430 to 796 s each on 16 vCPUs (AMD EPYC, Intel Xeon)."]}